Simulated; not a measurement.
{"formula": "HfFeIrGa", "space_group": "F-43m", "property": "relaxed structure and formation energy", "method": {"name": "r²SCAN", "program": "dft", "known_error": "On magnetic metals in our tests, it missed measured formation enthalpies by 0.08 eV per atom and volumes by 2% on average. Its competing phases and elements may have used one too. Put on one zero, their energies agreed within 0.13 meV per atom in nine of ten, but about one magnetic run in fifty ended in another state."}, "notes": ["A learned potential took the relaxation's first steps, and DFT finished it. No distortion of lower symmetry was looked for, except any that an order of spins or orbitals brings, so the crystal may be unstable against one.", "The hull is built from a list of measured and predicted phases of these elements, in the same method. Most of those were relaxed by a learned potential and then loosely by DFT, which in a few left the potential's cell as it was.", "In our tests the cohesive energies of 22 transition metals missed by 0.4 eV per atom on average, and a compound carries its elements' errors in proportion.", "Our list of phases has no other structure of this formula, so none was compared.", "r²SCAN puts the magnetic metals Cr, Fe and Co too low in energy beside many of their compounds, so one that has been made can seem unstable, most of all where that element is among its competing phases. In our tests, the formation energies of CoSb, Co₂P, Zr₂Co, HfCo₂, FeGe, FeSi and Cr₃Si lay about 0.1 to 0.2 eV per atom above measured ones, but those of Pt's alloys with Cr or Fe (CrPt₃, FePt, FePt₃ and Fe₃Pt) lay about as far below."], "caution": "Some of these results are doubtful; see the notes after them.", "structure": {"cell": {"a": 6.168}, "sites": [["Hf", "4a", 0, 0, 0], ["Fe", "4c", 0.25, 0.25, 0.25], ["Ir", "4d", 0.75, 0.75, 0.75], ["Ga", "4b", 0.5, 0.5, 0.5]], "relaxed_in": "r²SCAN", "before_relaxation": {"source": "a calculated one from the Open Quantum Materials Database", "space_group": "F-43m", "cell": {"a": 6.182}, "sites": [["Hf", "4a", 0, 0, 0], ["Fe", "4c", 0.25, 0.25, 0.25], ["Ir", "4d", 0.75, 0.75, 0.75], ["Ga", "4b", 0.5, 0.5, 0.5]]}}, "values": {"formation_energy_eV_per_atom": -0.542, "energy_above_hull_meV_per_atom": 151, "cohesive_energy_eV_per_atom": 5.79, "band_gap_eV": 0.0, "states_at_fermi_level_per_eV_per_atom": 0.04, "unenhanced_sommerfeld_coefficient_mJ_per_K2_per_mol_of_atoms": 0.1, "density_g_per_cm3": 14.05, "volume_Å3_per_atom": 14.66, "magnetic_order": "antiferromagnetic", "kind_of_order_is_decided_in_this_method": true, "net_moment_μB_per_formula_unit": 0.0, "formation_energy_with_spin_orbit_eV_per_atom": -0.542, "band_gap_with_spin_orbit_eV": 0.0, "states_at_fermi_level_with_spin_orbit_per_eV_per_atom": null, "dimensions_of_bonding": 3, "is_polar": false, "nearest_neighbours_Å": {"Fe–Ga": 2.67, "Hf–Fe": 2.67, "Hf–Ir": 2.67}, "neighbours": {"Hf": "4 Ir at 2.67 Å, 4 Fe at 2.67 Å and 6 Ga at 3.08 Å", "Fe": "4 Hf at 2.67 Å, 4 Ga at 2.67 Å and 6 Ir at 3.08 Å", "Ir": "4 Hf at 2.67 Å, 4 Ga at 2.67 Å and 6 Fe at 3.08 Å", "Ga": "4 Fe at 2.67 Å, 4 Ir at 2.67 Å and 6 Hf at 3.08 Å"}, "lowest_mixture_of_other_formulas": [{"formula": "HfIrGa", "space_group": "P-62m", "share_of_atoms": 0.75, "formation_energy_eV_per_atom": -0.924, "structure_is_by_analogy": true}, {"formula": "Fe", "share_of_atoms": 0.25}], "energy_above_that_mixture_meV_per_atom": 151}, "notes_on_the_results": {"notes": ["The values with spin–orbit coupling rest on a further run, with no atom moved and the spins started along c. All the others leave it out. The states vary steeply with energy near the Fermi level, so their average can be far from the density at that level itself.", "The states at the Fermi level are averaged over about 0.1 eV. Its bands overlap so little that this average may be what gives it most of them, so they and the Sommerfeld coefficient are only rough.", "The formation energy is relative to hcp Hf, ferromagnetic bcc Fe, fcc Ir and α-Ga.", "Only some starts reach its moments, and DFT often gives such a metal moments that the real one lacks, so this one's may not be real.", "It has no gap, as the valence and conduction bands overlap, by at least 0.05 eV.", "With spin–orbit coupling it has no gap, as the valence and conduction bands overlap by at least 0.06 eV. Without it there is none, as they overlap by at least 0.05 eV. The two overlaps come from different k-points, so a change in them needn't all be the coupling's."]}, "run_times": {"relaxation_and_ground_state": ["The learned potential PET-OMat, first guess at the structure, which DFT may not use (4 atoms): 9 s on 4 vCPUs (AMD EPYC).", "r²SCAN single point, 13 runs: from 5 s (4 atoms, 864 k-points) to 28 s (16 atoms, 64 k-points, spin-polarised, light settings) on 4 vCPUs (AMD EPYC), summing to 2.1 min.", "r²SCAN single point, 2 runs (8 atoms, spin-polarised): 32 s (864 k-points) and 38 s (2,048 k-points) on 16 vCPUs.", "r²SCAN relaxation, 5 runs (4 atoms): from 6 s (7×7×7 k-mesh, 5 steps) to 26 s (16×16×16 k-mesh, 4 steps) on 4 vCPUs (AMD EPYC), summing to 68 s.", "r²SCAN relaxation, 4 runs (spin-polarised): from 20 s (8 atoms, 256 k-points, 7 steps) to 60 s (16 atoms, 200 k-points, 2 steps) on 16 vCPUs (AMD EPYC), summing to 2.6 min.", "r²SCAN single point, 3 runs (spin-polarised): from 7 s (4 atoms, 8×8×8 k-mesh, light settings) to 2.3 min (8 atoms, 720 k-points) on 4 vCPUs (AMD EPYC), summing to 3.0 min.", "r²SCAN relaxation (8 atoms, 256 k-points, spin-polarised, 8 steps): 91 s on 16 vCPUs (AMD EPYC).", "r²SCAN single point with band energies, 3 runs (8 atoms, 864 k-points, spin-polarised): from 17 s (bands at 14 k-points) to 96 s (bands at 664 k-points) on 16 vCPUs, summing to 2.4 min.", "r²SCAN single point with density of states (8 atoms, 196 k-points, 1,568-point k-mesh for the density of states, spin-polarised): 18 s on 16 vCPUs (AMD EPYC).", "r²SCAN+SOC single point with density of states (8 atoms, 196 k-points, 1,568-point k-mesh for the density of states): 4.9 min on 16 vCPUs (AMD EPYC).", "r²SCAN+SOC single point with band energies (8 atoms, 196 k-points, bands at 11 k-points): 2.1 min on 16 vCPUs (AMD EPYC).", "Together these used 4.4 vCPU-hours."]}}